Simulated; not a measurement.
{"formula": "Ta5Nb6Pt", "space_group": "Immm", "property": "orbital make-up of the electronic states", "method": {"name": "r²SCAN, with Löwdin's projections of the states", "program": "our DFT code", "known_error": "In our tests on 61 crystals, our DFT code and VASP agreed within 0.05 eV on a centre and 1 point on a share nine times in ten, but another choice of orbitals often changes a share by 10 to 60% of itself, and typically moves a centre by 0.1 eV, or by 0.3 for an early metal's d and 0.7 for a metal's p."}, "notes": ["Our DFT code projects the states on free atoms' orbitals, made orthogonal by Löwdin's method, and our own script averages over energy, so counts and shares are approximate.", "A shell's centre is the mean energy of the middle 80% of its filled states, over all its element's atoms, and its marks are the means around their 10% and 90% points. Its count includes its share of the bonds, so a formally empty shell has one too.", "Energies are from the Fermi level, and states are counted down to −12 eV, or −17 for Ta 5d and Nb 4d. A shell may have gaps between its marks, so its centre is a mean and needn't be a level. Weight in a distant band can pull a mark far out, and the centre too.", "Densities of states are of both spins, and are converged to about 5%, except beside narrow peaks and in dips. Those at the Fermi level are averaged over about 0.1 eV, so beside a steep edge they take in its tail.", "The rest of the states lies in shells that aren't named, such as most elements' outer s, or in no orbital, as between the atoms. Most metals' empty p shells aren't projected on, so their neighbours' counts and shares take in part of that weight.", "These states are calculated without spin–orbit coupling, which would split Pt 5d and Ta 5d."], "values": {"filled_shells": {"Ta 5d": {"electrons_per_atom": 4.0, "centre_eV": -1.74, "lower_mark_eV": -3.7, "upper_mark_eV": -0.4}, "Nb 4d": {"electrons_per_atom": 4.3, "centre_eV": -1.91, "lower_mark_eV": -4.2, "upper_mark_eV": -0.4}, "Pt 5d": {"electrons_per_atom": 8.7, "centre_eV": -4.24, "lower_mark_eV": -4.9, "upper_mark_eV": -2.2}}, "states_at_the_fermi_level_per_eV_per_atom": 0.91, "mean_states_per_eV_per_atom_in_ranges_from_the_fermi_level": {"−1.5 to 0 eV": 1.31, "−0.3 to 0 eV": 0.98, "0 to 0.3 eV": 0.82, "0 to 1.5 eV": 0.68}, "shares_at_the_fermi_level_percent": {"Nb 4d": 46, "Ta 5d": 38, "Pt 5d": 2, "the rest": 14}, "states_at_the_fermi_level_per_eV_per_atom_of_its_element": {"Ta 5d": 0.83, "Nb 4d": 0.83, "Pt 5d": 0.19}}, "structure": {"cell": {"a": 4.691, "b": 6.57, "c": 13.783}, "sites": [["Ta", "2a", 0, 0, 0], ["Ta", "4i", 0, 0, 0.3325], ["Ta", "4j", 0.5, 0, 0.1652], ["Nb", "4h", 0, 0.2504, 0.5], ["Nb", "8l", 0, 0.2491, 0.167], ["Pt", "2d", 0.5, 0, 0.5]], "relaxed_in": "r²SCAN", "starting_structure": "a calculated one from the Alexandria database"}, "ground_state": {"method": "r²SCAN", "program": "our DFT code", "energy_above_hull_meV_per_atom": 33, "magnetic_order": "none"}, "notes_on_the_results": {"notes": ["Within 1.5 eV of the Fermi level the density of states, per eV and atom and averaged over about 0.1 eV, is highest (1.57) at −1.25 eV. It stays above half of that from −2.43 to +0.18 eV, which reaches beyond those 1.5 eV. Within 1.5 eV of the Fermi level it is lowest (0.50) at +1.30 eV."]}, "run_times": {"this_property": ["Our DFT code, r²SCAN single point with density of states (12 atoms, 8×8×8 k-mesh, 15×15×15 k-mesh for the density of states): 46 s on 16 vCPUs (AMD EPYC)."]}}